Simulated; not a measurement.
{"formula": "RbW3Cl9", "space_group": "P-3", "property": "surface energy and band edges", "of": {"face": "(1 0 -1 0)", "terminations": ["2 Cl, with Cl at 0.28 Å beneath it as cut", "2 Cl, with Cl at 0.39 Å beneath it as cut"]}, "method": {"name": "r²SCAN+U (U = 3 eV on W) on a slab, with HSE06 for the band edges that are marked so", "program": "dft", "known_error": "Magnets with a gap are untested, and on ten faces of other crystals ionisation energies were on average 0.8 eV too low in r²SCAN and 0.4 eV off in HSE06, and up to 1.7 and 1.1 too low. No slab in those tests had a U."}, "notes": ["The slab was started in the crystal's magnetic order, and no other was tried at the face.", "The moments are sizes, for each element's outermost atoms, however deep those lie. Each is within a sphere whose radius is about 0.4 of its atom's shortest bond, so a change in that bond at the face changes the value by that alone.", "The cut breaks 7.2 Rb–Cl (3.39 to 3.89 Å) bonds per nm², for the two new faces together.", "The slab's two sides differ, so its energy and stress are their means, and any pair of numbers is in the order of the terminations.", "In the slab's middle, the orbitals that have a U started from the crystal's own filling. Near its faces they went on from a thinner slab's, which had started from that too. The free atoms were slightly shaken. The outer ions' other fillings weren't searched, and one may lie lower.", "The slab is bare and stoichiometric. A learned potential (PET-OMat) chose its cut and starting positions, from which r²SCAN+U relaxed it, with its middle held. A reconstruction may have been missed.", "The remaining notes are on the crystal's structure and ground state.", "The gap in r²SCAN+U may be too narrow, but a U on Mo or W can also open a gap in a crystal that is really a metal.", "The magnetic orders were compared without spin–orbit coupling, which is strong on W, and can change which is lowest.", "r²SCAN+U can choose the wrong magnetic order, or give one to a crystal that really has none."], "caution": "Some of these results are doubtful; see the notes after them.", "structure": {"cell": {"a": 9.483, "c": 8.737}, "sites": [["Rb", "2d", "1/3", "2/3", 0.0667], ["W", "6g", 0.0231, 0.2019, 0.6465], ["Cl", "6g", 0.0251, 0.2204, 0.1788], ["Cl", "6g", 0.0446, 0.42, 0.807], ["Cl", "6g", 0.1695, 0.7534, 0.5005]], "relaxed_in": "r²SCAN+U (U = 3 eV on W)", "starting_structure": "a measured one from the Crystallography Open Database", "slab": {"atoms": 78, "thickness_A": 24.6, "surface_cell": {"a": 8.74, "b": 9.5, "gamma": 90.0}}}, "values": {"mean_surface_energy_J_per_m2": 0.079, "ionisation_energy_eV": [6.54, 6.4], "electron_affinity_eV": [4.43, 4.28], "ionisation_energy_hse06_eV": [5.81, 5.68], "electron_affinity_hse06_eV": [4.4, 4.26], "mean_tensile_surface_stress_averaged_over_directions_N_per_m": 0.1, "outer_atoms_move_out_from_slab_middle_A": [{"Cl": 0.01}, {"Cl": 0.01}], "moment_within_spheres_of_topmost_atoms_μB": [{"W": 1.51}, {"W": 1.51}], "their_moment_within_spheres_in_the_crystal_μB": [{"W": 1.52}, {"W": 1.52}]}, "ground_state": {"method": "r²SCAN+U", "program": "dft", "energy_above_hull_meV_per_atom": 142, "magnetic_order": "ferrimagnetic"}, "notes_on_the_results": {"notes": ["The face is weakly bound and r²SCAN+U lacks long-range dispersion forces, so its surface energy may be too low.", "In HSE06 the crystal and the slab may have their open shells in different states, so its band edges are less sure.", "The values leave out spin–orbit coupling, which takes the crystal's gap from 2.12 to 1.92 eV, and can move both band edges.", "The remaining notes are on the crystal's structure and ground state.", "Its volume ends 8% larger than in the measured structure from which it began, which is beyond the usual error.", "The lowest calculated mixture of competing phases rests on the fitted energy of W, with which that metal's compounds are usually off by 0.1 eV for each of its atoms, and seldom by over 0.3. Alloys and other metal-rich compounds of W are left out in r²SCAN+U, and one of them might lower the mixture.", "Its opposed W moments are equal, as in an antiferromagnet, and it counts as ferrimagnetic only because the cell that was calculated lacks the symmetry that relates their sites in the structure that is given.", "In its magnetic order, a distortion shifts atoms by up to 0.10 Å, which is averaged out in the structure that is given.", "A U works against bonds between atoms of Mo or W, and favours moments in their place: in our tests with r²SCAN, it removed the pairs of MoO₂'s measured structure, and took the real La₂Mo₂O₇ from 9 to 67 meV per atom above the hull. Here such atoms have moments and lie near enough to bond, so those moments, the structure and any gap may be false, and the crystal may seem more stable than it is."]}, "run_times": {"this_property": ["The learned potential PET-OMat, first guess at the structure, which DFT may not use (26 atoms): 13 s on 4 vCPUs (Intel Xeon).", "The learned potential PET-OMat, screening and relaxations of candidate slabs, 4 runs: from 69 s (at most 96 atoms, 1 face) to 5.2 min (at most 200 atoms, 3 faces) on 16 vCPUs (AMD EPYC), summing to 12 min.", "r²SCAN+U relaxation in a fixed cell, 8 runs (spin-polarised): from 99 s (26 atoms, 30 k-points, 7 steps) to 4.4 min (78 atoms, 4 k-points, cell with vacuum, 7 steps) on 16 vCPUs (Intel Xeon), summing to 21 min.", "r²SCAN+U single point, 10 runs (spin-polarised): from 28 s (26 atoms, 30 k-points) to 3.9 min (78 atoms, 9 k-points, cell with vacuum) on 16 vCPUs, summing to 16 min.", "r²SCAN+U single point with band energies, 3 runs (spin-polarised): from 31 s (26 atoms, 18 k-points, bands at 1 k-point) to 9.5 min (78 atoms, 9 k-points, bands at 17 k-points, cell with vacuum) on 16 vCPUs (Intel Xeon), summing to 18 min.", "HSE06 single point with band energies, 2 runs (26 atoms, 18 k-points, bands at 8 k-points, spin-polarised): 2.8 to 3.7 min each on 32 vCPUs (Intel Xeon).", "PBEsol+U single point, 2 runs (26 atoms, 8 k-points, spin-polarised): 35 to 45 s each on 4 vCPUs (Intel Xeon).", "PBEsol+U search for the lowest filling of the orbitals (26 atoms, 8 k-points, spin-polarised, light settings): 73 s on 4 vCPUs (Intel Xeon).", "HSE06 single point, 2 runs (52 atoms, 4 k-points, spin-polarised, cell with vacuum): 48 to 60 min each on 32 vCPUs (Intel Xeon).", "Together these used 79 vCPU-hours.", "These runs were for 3 cuts of its faces together."]}}